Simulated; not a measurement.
{"formula": "BP", "space_group": "F-43m", "property": "the gap in a hybrid whose exact exchange follows the crystal's screening at every distance", "method": {"name": "a range-separated dielectric-dependent hybrid, starting from the crystal as relaxed in r²SCAN", "program": "dft", "run_in": "DD-RSH-CAM", "in_general": "DD-RSH-CAM (Chen et al., 2018, Phys. Rev. Materials 2, 073803) has full exact exchange at short range, and at long range a share 1/ε∞, by r²SCAN. Elements beyond Ni bring spin–orbit coupling, except beside some lanthanides. Zero-point motion is omitted. On 37 semiconductors without O or Cu, at measured cells, its mean error was 0.16 eV, and plain HSE06's 0.22. Many oxides' gaps are 0.5 to 1 eV too wide. The DFT code gives the permittivity, the screening and the levels. Our own scripts fit the range, and find the band edges, taking levels between the k-mesh's points from a like hybrid of shorter range."}, "notes": ["The DFT code calculated the crystal as relaxed in r²SCAN, with no atom moved, and made its orbitals self-consistent in the dielectric-dependent hybrid DD-RSH-CAM. Here its share of exact exchange falls from 100% at short range to 11.4% at long range, and the rest is PBE's. The share is half way down when two electrons are 0.34 Å apart.", "The share at long range is the inverse of the electronic permittivity, which by perturbation theory in r²SCAN is 8.74."], "structure": {"cell": {"a": 4.537}, "sites": [["B", "4a", 0, 0, 0], ["P", "4c", 0.25, 0.25, 0.25]], "relaxed_in": "r²SCAN", "starting_structure": "a measured one from the Crystallography Open Database"}, "values": {"band_gap_by_DD-RSH-CAM_in_eV": 1.95, "excess_of_the_least_direct_gap_over_the_band_gap_by_DD-RSH-CAM_in_eV": 2.44, "electronic_permittivity_by_r²SCAN": 8.74, "inverse_range_of_the_screening_in_Å⁻¹": 1.41}, "notes_on_the_results": {"notes": ["The inverse range, μ = 1.41 Å⁻¹, is fitted to the screening, as calculated at 112 wavevectors in the random-phase approximation on r²SCAN's bands.", "Band gap in DD-RSH-CAM, without spin–orbit coupling: 1.95 eV, indirect, from Γ to a point near k = (0.83, 0, 0). The least direct gap is 4.39 eV, at Γ. Here k is in the reciprocal axes of the conventional cell."]}, "run_times": {"this_calculation": ["r²SCAN DFPT permittivity and Born charges with their ground state (2 atoms, 7×7×7 k-mesh, 8×8×8 k-mesh for the field's response in a reduced basis): 7 s on 4 vCPUs (Intel Xeon).", "RPA@r²SCAN dielectric matrix at one q-point with its ground state (2 atoms, 16 k-points, 210 empty bands, 150 eV screening cutoff): 1 s on 4 vCPUs (Intel Xeon).", "DD-RSH-CAM single point (2 atoms, 9×9×9 k-mesh): 4 s on 16 vCPUs (Intel Xeon).", "DD-RSH-CAM's screened stand-in single point with band energies (2 atoms, 9×9×9 k-mesh, bands at 3 k-points): 5 s on 16 vCPUs (AMD EPYC).", "Together these used 2.9 vCPU-minutes."]}}